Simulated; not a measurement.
{"formula": "P4ON6", "space_group": "Pnnm", "property": "Raman spectrum", "method": {"name": "harmonic modes at Γ, from force constants, Born charges and Raman tensors by perturbation theory in r²SCAN, with Placzek's formula for a powder's areas at 532 nm and 300 K, off resonance", "program": "The DFT code, with our own scripts for the modes, their symmetries and their areas", "known_error": "In our tests on 40 insulators, half of 110 measured Raman lines were met within 1.4%, and nine in ten within 7%; the line of largest area was the one that is measured strongest in 8 of 10 crystals (whose spectra we took from memory), and no efficiency was set against a measured one."}, "notes": ["Strongest means of largest area. Widths aren't calculated, and a narrow line may stand taller.", "Only a few kinds of bond are examined in naming a mode's motion, so it may also stretch others.", "Wavevectors q are in the reciprocal axes of the conventional cell.", "The remaining notes are on the crystal's structure and ground state.", "The gap in r²SCAN is typically 20 to 30% too narrow, by our tests."], "caution": "Some of these results are doubtful; see the notes after them.", "values": {"lines_allowed_by_symmetry": 30, "strongest_line_cm-1": 555, "strongest_line_percent_of_area": 31, "strongest_line_efficiency_1e-9_per_cm_per_sr": 88, "total_efficiency_1e-9_per_cm_per_sr": 280, "lines": [{"frequency_cm-1": 107, "symmetry": "B3g", "area_percent_of_strongest": 23, "kinetic_energy_and_motion": "N 83%, P 17%"}, {"frequency_cm-1": 109, "symmetry": "B2g", "area_percent_of_strongest": 29, "kinetic_energy_and_motion": "N 82%, P 18%"}, {"frequency_cm-1": 233, "symmetry": "B3g", "area_percent_of_strongest": "<1", "kinetic_energy_and_motion": "N 62%, P 38%"}, {"frequency_cm-1": 272, "symmetry": "B2g", "area_percent_of_strongest": 2, "kinetic_energy_and_motion": "N 61%, P 39%"}, {"frequency_cm-1": 274, "symmetry": "Ag", "area_percent_of_strongest": 52, "kinetic_energy_and_motion": "N 90%"}, {"frequency_cm-1": 279, "symmetry": "B1g", "area_percent_of_strongest": 2, "kinetic_energy_and_motion": "N 95%"}, {"frequency_cm-1": 322, "symmetry": "B2g", "area_percent_of_strongest": "<1", "kinetic_energy_and_motion": "P 59%, N 41%"}, {"frequency_cm-1": 344, "symmetry": "B3g", "area_percent_of_strongest": "<1", "kinetic_energy_and_motion": "P 69%, N 31%"}, {"frequency_cm-1": 418, "symmetry": "Ag", "area_percent_of_strongest": 5, "kinetic_energy_and_motion": "N 57%, P 43%"}, {"frequency_cm-1": 434, "symmetry": "B1g", "area_percent_of_strongest": 1, "kinetic_energy_and_motion": "N 88%"}, {"frequency_cm-1": 436, "symmetry": "Ag", "area_percent_of_strongest": 26, "kinetic_energy_and_motion": "N 52%, P 48%"}, {"frequency_cm-1": 437, "symmetry": "B3g", "area_percent_of_strongest": 3, "kinetic_energy_and_motion": "P 68%, N 32%"}, {"frequency_cm-1": 446, "symmetry": "B2g", "area_percent_of_strongest": 2, "kinetic_energy_and_motion": "P 76%, N 24%"}, {"frequency_cm-1": 552, "symmetry": "B1g", "area_percent_of_strongest": 7, "kinetic_energy_and_motion": "N 80%, P 20%"}, {"frequency_cm-1": 555, "symmetry": "Ag", "area_percent_of_strongest": 100, "kinetic_energy_and_motion": "N 97%"}, {"frequency_cm-1": 576, "symmetry": "B1g", "area_percent_of_strongest": 2, "kinetic_energy_and_motion": "P 74%, N 26%"}, {"frequency_cm-1": 644, "symmetry": "B1g", "area_percent_of_strongest": 1, "kinetic_energy_and_motion": "P 74%, N 26%"}, {"frequency_cm-1": 696, "symmetry": "Ag", "area_percent_of_strongest": 8, "kinetic_energy_and_motion": "P 82%, N 18%"}, {"frequency_cm-1": 783, "symmetry": "B1g", "area_percent_of_strongest": 11, "kinetic_energy_and_motion": "P 91%"}, {"frequency_cm-1": 796, "symmetry": "B3g", "area_percent_of_strongest": 7, "kinetic_energy_and_motion": "N 83%, P 17%; stretches P–N"}, {"frequency_cm-1": 799, "symmetry": "B2g", "area_percent_of_strongest": "<1", "kinetic_energy_and_motion": "N 81%, P 19%; stretches P–N"}, {"frequency_cm-1": 819, "symmetry": "Ag", "area_percent_of_strongest": 1, "kinetic_energy_and_motion": "P 98%"}, {"frequency_cm-1": 908, "symmetry": "B2g", "area_percent_of_strongest": 8, "kinetic_energy_and_motion": "P 70%, N 30%; stretches P–N"}, {"frequency_cm-1": 920, "symmetry": "B3g", "area_percent_of_strongest": 2, "kinetic_energy_and_motion": "P 71%, N 29%; stretches P–N"}, {"frequency_cm-1": 1175, "symmetry": "Ag", "area_percent_of_strongest": 9, "kinetic_energy_and_motion": "N 92%; stretches P–N"}, {"frequency_cm-1": 1223, "symmetry": "B1g", "area_percent_of_strongest": 6, "kinetic_energy_and_motion": "N 91%; stretches P–N"}, {"frequency_cm-1": 1305, "symmetry": "B3g", "area_percent_of_strongest": "<1", "kinetic_energy_and_motion": "N 81%, P 19%; stretches P–N"}, {"frequency_cm-1": 1307, "symmetry": "B2g", "area_percent_of_strongest": "<1", "kinetic_energy_and_motion": "N 81%, P 19%; stretches P–N"}, {"frequency_cm-1": 1350, "symmetry": "Ag", "area_percent_of_strongest": 3, "kinetic_energy_and_motion": "N 92%; stretches P–N"}, {"frequency_cm-1": 1440, "symmetry": "B1g", "area_percent_of_strongest": 4, "kinetic_energy_and_motion": "N 85%, P 15%; stretches P–N"}], "optical_modes_by_where_symmetry_allows_them": {"Raman": "8Ag + 8B1g + 7B2g + 7B3g", "infrared": "6B1u + 10B2u + 10B3u", "neither Raman nor infrared": "7Au"}, "mean_electronic_permittivity": 3.38}, "structure": {"cell": {"a": 6.115, "b": 6.859, "c": 6.839}, "sites": [["P", "4e", 0, 0, 0.1859], ["P", "4g", 0.2057, 0.36, 0], ["O", "2c", 0, 0.5, 0], ["N", "4g", 0.1021, 0.137, 0], ["N", "8h", 0.1754, 0.8795, 0.2986]], "relaxed_in": "r²SCAN", "starting_structure": "a calculated one from the Materials Project"}, "ground_state": {"method": "r²SCAN", "program": "dft", "energy_above_hull_meV_per_atom": 0, "magnetic_order": "none"}, "notes_on_the_results": {"notes": ["In the vibration at 555 cm⁻¹, with the largest move of an atom taken as 0.1 Å, the first-order changes of length include −0.01 to +0.03 Å for P–N (1.56 to 1.70 Å long, and changing most at 1.56).", "For the three strongest lines, the sites with at least 15% of the kinetic energy are: N2 (95%) in the Ag line at 555 cm⁻¹; N2 (81%) in the Ag line at 274 cm⁻¹; N2 (82%) in the B2g line at 109 cm⁻¹. An element's sites are numbered in the structure's order.", "Its harmonic spectrum, by frozen waves, has a mode of 42i cm⁻¹ at q = (0, 1/2, 1/2), so the crystal may distort at 0 K, and all of this is for the undistorted structure."]}, "run_times": {"this_property": ["r²SCAN DFPT Γ-point phonons, permittivity and Born charges with their ground state (22 atoms, 36 k-points, further k-points of its own for the field's response): 30 s on 16 vCPUs (AMD EPYC).", "r²SCAN DFPT Raman tensors and χ⁽²⁾ with their ground state (22 atoms, 3×3×3 k-mesh, further k-points of its own for the field's response): 50 s on 16 vCPUs (AMD EPYC).", "Together these used 21 vCPU-minutes."]}}